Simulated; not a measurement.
{"material": "amorphous SiO₂/largely crystalline HfO₂ with an oxide layer of 50% Nb and 50% Ti", "family": "dipole layers between amorphous silica and largely crystalline hafnia", "design": {"dopant": "Nb", "codopant": "Ti", "share": 50}, "added_cations_1e14_per_cm2": {"Nb": 3.63, "Ti": 3.63}, "method": "Learned potentials made this structure. NEP89 quenched the two films, and PET-MAD relaxed them, and then, with every mass set to 25 u, melted the middle of the stack at 5000 K, held it at 3200 K for 4.5 ps, cooled it to 1400 K in 9 ps and then to 100 K, and relaxed it. r²SCAN at 500 eV (PAW, Γ point, dipole correction) then relaxed it for up to 12 steps, towards 0.12 eV/Å. Atoms tagged 0 stayed where the potentials put them, and those tagged 2 moved as one body. The undoped stacks' and crystalline oxides' values were calculated beforehand in the DFT code, with the same PAW files. A threshold shift is the vacuum step of a blank, which is the same stack with a layer of HfO₂, less this stack's.", "check_against_measurements": "This method missed its check: for six elements, differences between mean shifts were 0.32 V off, where 0.25 was allowed and predicting no change gives 0.44. That supports a large change's direction, and not its size. The other quantities are unchecked. No measured shift was compared for Nb. Measured with Ti alone, in other stacks: about +0.25 V for 1 nm of its oxide (Maeng et al., Applied Physics Letters 96, 082905, 2010).", "limits": "There is no silicon channel, gate metal or fixed charge, and the layer was put at the interface by hand. The potentials have no explicit long-range electrostatics. PET-MAD's energies favour large dipoles more than r²SCAN's do, so it probably exaggerates differences between layers. The slab's free faces can set its gap. The melt's height is fixed by an assumed volume for each oxide, which the added thickness mostly repeats.", "note": "This is one small glass. Its step scatters from glass to glass by 0.6 to 1.2 V, depending on the layer, so only the mean of many is a prediction. A state's shares are as the DFT code divides it among the atoms, and another division would give other shares.", "zero_of_the_shifts": "The blank only adds HfO₂ to HfO₂, which should shift nothing, yet its vacuum step lies 0.26 ± 0.05 V from that of the stack with no layer, for an unknown cause. So the zero of these shifts is unsure by about that much, and those from the blank were mostly more negative than the measured ones. This layer's mean shift is negative from the blank and positive from the stack with no layer, so the calculation doesn't show which way it moves a threshold.", "threshold_shift_of_all_cells_V": {"mean": -0.101, "standard_error": 0.06, "cells": 127, "mean_from_the_stack_with_no_layer": 0.162}, "r2SCAN": {"vacuum_step_hafnia_less_silica_eV": -1.795, "slab_gap_eV": 3.391, "highest_filled_state_shares": {"O": 0.96, "Si": 0.04, "Hf": 0.0, "Nb": 0.0, "Ti": 0.0}, "lowest_empty_state_shares": {"O": 0.24, "Si": 0.01, "Hf": 0.02, "Nb": 0.2, "Ti": 0.53}, "threshold_shift_V": 0.151, "largest_force_left_eV_per_angstrom": 0.073, "dopants": {"Nb": {"effective_coordination_number": 4.85, "oxygen_bond_angstrom": 1.939, "share_of_its_oxygens_on_Si": 0.3, "share_of_its_oxygens_on_Hf": 0.6}, "Ti": {"effective_coordination_number": 4.05, "oxygen_bond_angstrom": 1.855, "share_of_its_oxygens_on_Si": 0.38, "share_of_its_oxygens_on_Hf": 0.5}}, "Si_O_Si_bridges": 42, "oxygens_on_one_Si": 12, "O_O_bonds": 0}, "structure_from_the_learned_potentials": {"cell_angstrom": [10.5, 10.5, 29.0], "elements": "O Si Si O O Si Si O O Si O O Si O O O O O Si O O O O O O O O O Si O O Si O O O Si Si O O O Si O O O Si O O Si O O Si Si Si O Si O O O O Si O O Si Si Si O Si Si O O O O O O Hf O Hf Hf O O O O Hf Hf O Hf O O O O O O Hf Hf O O Hf Hf O O Hf O O Hf Hf O O O O Hf Hf O O Hf O O Hf O O O O O Hf O O Hf O Hf O Hf O O O O Hf O O O Hf O O O O Hf O O O Nb Ti Nb O O Ti O O O O O O Ti O O O O Nb O Nb Ti O O", "tags": "01110100000101101000111101010101000000001111011110100011100101011101100111221122212122111222121122112212222111121121112212121211122222121122112111111111111111111111111111", "positions_angstrom": [[0.079, 10.281, 7.518], [9.672, 3.664, 13.151], [7.441, 4.671, 11.355], [1.02, 3.584, 9.666], [1.404, 2.57, 7.314], [6.781, 3.691, 8.836], [5.028, 10.358, 6.882], [2.867, 2.865, 5.204], [10.083, 4.404, 7.537], [9.795, 4.608, 5.926], [2.537, 8.238, 8.286], [7.966, 3.94, 9.964], [1.362, 2.436, 5.692], [8.95, 9.994, 12.247], [4.825, 1.544, 11.935], [9.0, 10.304, 5.358], [8.691, 4.7, 12.362], [5.268, 10.115, 8.461], [1.043, 3.939, 8.114], [8.203, 4.44, 5.575], [0.363, 8.969, 9.933], [6.65, 6.043, 10.953], [2.323, 1.91, 11.33], [1.821, 9.536, 15.273], [4.459, 1.349, 6.578], [2.949, 0.132, 13.124], [0.972, 0.906, 5.302], [5.965, 7.806, 9.23], [0.024, 10.211, 5.88], [2.112, 4.368, 11.967], [4.045, 9.175, 6.349], [6.042, 2.372, 11.313], [6.815, 3.069, 7.358], [0.403, 8.743, 5.359], [2.076, 5.134, 7.719], [9.358, 0.05, 8.57], [3.682, 5.298, 7.941], [0.218, 3.483, 5.165], [10.279, 6.094, 5.476], [7.656, 1.917, 5.239], [5.777, 6.252, 9.571], [8.92, 2.694, 14.169], [10.031, 6.988, 12.674], [7.46, 1.655, 11.675], [0.621, 7.326, 6.099], [4.217, 5.654, 9.484], [6.233, 3.806, 12.035], [6.608, 9.292, 9.144], [8.197, 9.218, 8.654], [2.228, 7.192, 5.888], [8.593, 9.567, 13.774], [4.264, 2.882, 6.05], [7.805, 0.562, 6.104], [8.265, 0.832, 7.649], [3.343, 1.534, 12.533], [5.811, 2.678, 9.711], [6.439, 5.247, 8.481], [6.435, 10.212, 6.1], [4.238, 3.925, 7.307], [2.565, 9.26, 13.857], [4.31, 6.599, 7.187], [1.839, 8.415, 12.68], [3.308, 7.849, 6.897], [1.328, 3.176, 11.173], [1.1, 7.86, 8.959], [9.309, 0.737, 10.018], [7.058, 3.302, 5.787], [8.151, 0.321, 11.111], [1.262, 6.753, 10.187], [5.545, 3.432, 5.17], [0.199, 7.421, 7.684], [10.476, 2.833, 11.998], [9.631, 7.219, 20.155], [9.368, 2.269, 18.359], [4.153, 3.852, 22.309], [0.271, 3.854, 23.783], [5.778, 9.172, 19.664], [3.108, 7.418, 18.562], [5.568, 5.606, 21.826], [3.038, 5.601, 22.021], [2.712, 0.35, 23.832], [6.002, 7.547, 15.928], [6.816, 2.1, 23.409], [0.452, 5.601, 19.689], [8.29, 5.602, 22.021], [6.817, 9.1, 23.409], [4.644, 0.227, 15.899], [9.739, 9.066, 18.399], [6.913, 0.584, 19.666], [7.962, 7.35, 23.833], [5.522, 3.854, 23.781], [5.565, 2.104, 21.824], [3.196, 4.028, 18.295], [1.568, 9.099, 23.411], [7.247, 9.085, 18.197], [1.567, 0.542, 19.525], [1.567, 5.6, 23.412], [4.154, 7.352, 22.31], [0.325, 4.423, 14.047], [6.9, 3.727, 19.433], [1.567, 2.101, 23.409], [0.271, 0.354, 23.782], [3.283, 7.312, 16.445], [9.404, 3.851, 22.309], [9.403, 7.353, 22.309], [0.27, 7.356, 23.785], [0.316, 2.105, 21.826], [8.132, 5.673, 14.836], [9.612, 0.345, 20.186], [6.564, 5.519, 16.085], [5.828, 5.622, 19.724], [3.04, 9.1, 22.021], [0.704, 6.862, 15.427], [8.425, 7.402, 18.495], [7.962, 0.35, 23.832], [1.624, 3.689, 19.476], [4.311, 2.411, 15.808], [4.394, 3.833, 20.151], [2.712, 7.348, 23.834], [3.039, 2.103, 22.02], [6.925, 7.343, 19.958], [8.289, 9.102, 22.021], [0.717, 9.262, 19.743], [2.713, 3.85, 23.835], [1.595, 8.766, 17.848], [9.403, 0.352, 22.308], [4.467, 0.327, 20.195], [5.485, 2.009, 19.686], [9.155, 7.768, 16.418], [4.152, 0.352, 22.308], [5.52, 0.356, 23.782], [0.318, 5.606, 21.827], [8.289, 2.102, 22.019], [5.52, 7.355, 23.785], [8.467, 0.264, 18.347], [0.317, 9.105, 21.825], [4.389, 2.374, 17.904], [4.502, 8.886, 18.051], [6.818, 5.6, 23.411], [5.568, 9.104, 21.826], [4.424, 7.423, 20.19], [9.669, 3.946, 20.222], [7.963, 3.85, 23.834], [0.355, 2.087, 19.771], [7.248, 1.202, 17.035], [5.124, 4.261, 15.948], [7.814, 3.722, 16.606], [4.663, 8.835, 16.011], [2.136, 5.992, 16.01], [0.224, 9.126, 16.404], [4.369, 5.687, 18.33], [9.545, 5.498, 18.219], [2.141, 4.193, 13.756], [7.069, 5.841, 17.976], [9.924, 0.233, 16.626], [3.228, 2.558, 13.863], [7.869, 8.117, 13.846], [6.845, 9.991, 10.595], [1.84, 5.751, 17.965], [8.44, 3.929, 18.351], [10.006, 9.109, 14.449], [6.004, 2.3, 14.686], [3.972, 8.553, 14.267], [7.8, 0.209, 14.538], [9.336, 7.012, 14.486], [2.92, 5.61, 14.358], [7.622, 1.932, 15.374], [0.616, 7.851, 11.51], [2.613, 3.757, 16.316], [1.678, 7.377, 20.003]]}, "structure_after_r2SCAN": {"cell_angstrom": [10.5, 10.5, 29.0], "elements": "O Si Si O O Si Si O O Si O O Si O O O O O Si O O O O O O O O O Si O O Si O O O Si Si O O O Si O O O Si O O Si O O Si Si Si O Si O O O O Si O O Si Si Si O Si Si O O O O O O Hf O Hf Hf O O O O Hf Hf O Hf O O O O O O Hf Hf O O Hf Hf O O Hf O O Hf Hf O O O O Hf Hf O O Hf O O Hf O O O O O Hf O O Hf O Hf O Hf O O O O Hf O O O Hf O O O O Hf O O O Nb Ti Nb O O Ti O O O O O O Ti O O O O Nb O Nb Ti O O", "tags": "01110100000101101000111101010101000000001111011110100011100101011101100111221122212122111222121122112212222111121121112212121211122222121122112111111111111111111111111111", "positions_angstrom": [[0.079, 10.281, 7.518], [9.677, 3.863, 13.161], [7.443, 4.753, 11.323], [0.949, 3.654, 9.67], [1.404, 2.57, 7.314], [6.765, 3.724, 8.823], [5.028, 10.358, 6.882], [2.867, 2.865, 5.204], [10.083, 4.404, 7.537], [9.795, 4.608, 5.926], [2.537, 8.238, 8.286], [7.951, 3.981, 9.95], [1.362, 2.436, 5.692], [8.916, 10.133, 12.222], [4.816, 1.663, 12.019], [9.0, 10.304, 5.358], [8.694, 4.851, 12.323], [5.268, 10.115, 8.461], [1.043, 3.939, 8.114], [8.203, 4.44, 5.575], [0.3, 9.099, 9.832], [6.656, 6.112, 10.91], [2.381, 2.165, 11.308], [1.68, 9.79, 15.293], [4.459, 1.349, 6.578], [2.753, 0.447, 13.188], [0.972, 0.906, 5.302], [5.958, 7.836, 9.205], [0.024, 10.211, 5.88], [2.042, 4.625, 11.915], [4.045, 9.175, 6.349], [6.014, 2.471, 11.328], [6.815, 3.069, 7.358], [0.403, 8.743, 5.359], [2.076, 5.134, 7.719], [9.358, 0.05, 8.57], [3.682, 5.298, 7.941], [0.218, 3.483, 5.165], [10.279, 6.094, 5.476], [7.656, 1.917, 5.239], [5.768, 6.286, 9.539], [8.908, 2.95, 14.215], [9.925, 7.221, 12.654], [7.432, 1.749, 11.655], [0.621, 7.326, 6.099], [4.216, 5.662, 9.48], [6.239, 3.908, 12.035], [6.607, 9.317, 9.142], [8.202, 9.224, 8.675], [2.228, 7.192, 5.888], [8.492, 9.812, 13.756], [4.264, 2.882, 6.05], [7.805, 0.562, 6.104], [8.265, 0.832, 7.649], [3.316, 1.775, 12.566], [5.771, 2.752, 9.724], [6.429, 5.276, 8.45], [6.435, 10.212, 6.1], [4.238, 3.925, 7.307], [2.418, 9.54, 13.869], [4.31, 6.599, 7.187], [1.714, 8.691, 12.678], [3.308, 7.849, 6.897], [1.31, 3.361, 11.185], [1.078, 7.936, 8.944], [9.279, 0.822, 9.981], [7.058, 3.302, 5.787], [8.118, 0.429, 11.064], [1.216, 6.924, 10.251], [5.545, 3.432, 5.17], [0.199, 7.421, 7.684], [10.501, 2.976, 12.066], [9.446, 7.589, 20.132], [9.189, 2.623, 18.342], [3.961, 4.224, 22.292], [0.079, 4.227, 23.766], [5.591, 9.544, 19.639], [2.934, 7.774, 18.541], [5.376, 5.979, 21.809], [2.846, 5.974, 22.004], [2.52, 0.723, 23.814], [5.889, 7.896, 15.938], [6.624, 2.473, 23.392], [0.274, 5.964, 19.671], [8.098, 5.975, 22.004], [6.625, 9.473, 23.392], [4.516, 0.558, 15.87], [9.562, 9.429, 18.386], [6.726, 0.965, 19.624], [7.77, 7.723, 23.816], [5.33, 4.227, 23.764], [5.373, 2.477, 21.807], [3.024, 4.384, 18.292], [1.376, 9.472, 23.394], [7.077, 9.452, 18.194], [1.367, 0.901, 19.515], [1.375, 5.973, 23.395], [3.962, 7.724, 22.293], [0.303, 4.679, 14.03], [6.712, 4.092, 19.432], [1.375, 2.473, 23.392], [0.079, 0.727, 23.766], [3.149, 7.641, 16.426], [9.212, 4.224, 22.292], [9.211, 7.726, 22.292], [0.078, 7.729, 23.768], [0.124, 2.478, 21.809], [8.04, 5.938, 14.806], [9.418, 0.712, 20.172], [6.461, 5.855, 16.053], [5.647, 5.988, 19.704], [2.848, 9.473, 22.004], [0.554, 7.123, 15.427], [8.244, 7.761, 18.473], [7.77, 0.723, 23.815], [1.426, 4.042, 19.446], [4.229, 2.76, 15.786], [4.19, 4.201, 20.133], [2.52, 7.721, 23.817], [2.847, 2.476, 22.003], [6.734, 7.706, 19.932], [8.097, 9.475, 22.004], [0.532, 9.617, 19.734], [2.521, 4.223, 23.818], [1.423, 9.118, 17.852], [9.211, 0.725, 22.291], [4.284, 0.701, 20.173], [5.304, 2.38, 19.678], [9.019, 8.084, 16.428], [3.96, 0.725, 22.291], [5.328, 0.728, 23.765], [0.126, 5.979, 21.81], [8.097, 2.475, 22.002], [5.328, 7.727, 23.768], [8.302, 0.624, 18.336], [0.125, 9.477, 21.808], [4.26, 2.762, 17.877], [4.331, 9.237, 18.033], [6.626, 5.973, 23.394], [5.376, 9.477, 21.809], [4.236, 7.786, 20.169], [9.478, 4.312, 20.207], [7.771, 4.223, 23.817], [0.162, 2.453, 19.757], [7.099, 1.513, 16.988], [5.026, 4.622, 15.828], [7.652, 4.046, 16.607], [4.531, 9.168, 15.996], [2.031, 6.302, 15.982], [0.051, 9.446, 16.41], [4.208, 6.032, 18.301], [9.386, 5.847, 18.201], [2.113, 4.512, 13.705], [6.915, 6.169, 17.969], [9.766, 0.567, 16.581], [3.202, 2.87, 13.837], [7.762, 8.37, 13.85], [6.828, 10.068, 10.571], [1.684, 6.098, 17.96], [8.258, 4.298, 18.337], [9.897, 9.364, 14.45], [5.925, 2.596, 14.667], [3.846, 8.865, 14.254], [7.707, 0.491, 14.471], [9.247, 7.272, 14.462], [2.793, 5.985, 14.3], [7.537, 2.207, 15.34], [0.522, 8.081, 11.492], [2.527, 4.149, 16.28], [1.502, 7.73, 19.995]]}, "run_times": ["melt and quench of 2 cells with the learned potential PET-MAD, 64 runs (170 atoms): 3,146 to 6,176 s each on 4 vCPUs (AMD EPYC, Intel Xeon).", "r²SCAN relaxation, 128 runs (170 atoms): 121 to 944 s each on 16 vCPUs (AMD EPYC, Intel Xeon).", "HSE06 single point, 4 runs (170 atoms): 525 to 1,645 s each on 16 vCPUs (AMD EPYC, Intel Xeon)."]}